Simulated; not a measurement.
{"series": "Substitutional Ag at the 90° Shockley partial (double period) in diamond-cubic elements", "what_changes": "the host", "about": "These values are gathered from the members' own records, and the series may have further members that aren't given here. A pair of members is compared in the methods that have both. The methods disagree on it if two put it in opposite orders, each by more than any stated margin, and it's otherwise too close to tell if one is within that margin. Signs are counted likewise. A percentage is null where the mean size is within the margin. Agreement between methods doesn't show that they're right.", "quantities": [{"quantity": "the binding energy at the best place found, with the Fermi level at mid-gap unless a note says otherwise, in eV (positive for attraction)", "methods_and_checks": ["Plane-wave PAW DFT, on periodic arrays of dislocations 1 to 4 nm apart. r²SCAN relaxed the structures, and the other methods are single points. This kind of calculation missed its small check against measurements. In Si, r²SCAN binds neutral O 44% and neutral B 90% more strongly than measured, and neutral Au 53% more weakly, though measurements average over sites. A weaker check of sites, mostly against images of nitride alloys, passed with 9 of 10: in eight cases in GaN, AlN and diamond (four from one experiment) r²SCAN puts the solute on the observed side of the core, as its size alone would, and in GaN it picks the dislocation that gathers more Al, but not the one that gathers more Mg. Binding energies in other hosts, and the charge levels, are unchecked."], "members": [{"member": "Si", "note": "Its charge is −1 at the core and 0 in the perfect crystal.", "r²SCAN": 1.32, "HSE06": 1.38, "dielectric-dependent r²SCAN hybrid": 1.34}, {"member": "Ge", "note": "Its charge is −1 at the core and −1 in the perfect crystal. Its record lists doubts.", "r²SCAN": 1.3, "HSE06": 1.44, "dielectric-dependent r²SCAN hybrid": 1.36}], "agreement": {"margin": 0.03, "all methods": {"on_each_member's_sign": {"agree": 2, "disagree": 0}, "on_each_pair's_order": {"agree": 0, "disagree": 0, "too_close_to_tell": 1}}, "HSE06 against r²SCAN": {"on_each_member's_sign": {"agree": 2, "disagree": 0}, "on_each_pair's_order": {"agree": 0, "disagree": 0, "too_close_to_tell": 1}, "mean_difference": 0.1, "mean_absolute_difference_as_percent_of_the_mean_size": 7.6, "mean_absolute_difference_in_changes_between_members_as_percent_of_their_mean_size": null}, "dielectric-dependent r²SCAN hybrid against r²SCAN": {"on_each_member's_sign": {"agree": 2, "disagree": 0}, "on_each_pair's_order": {"agree": 0, "disagree": 0, "too_close_to_tell": 1}, "mean_difference": 0.04, "mean_absolute_difference_as_percent_of_the_mean_size": 3.1, "mean_absolute_difference_in_changes_between_members_as_percent_of_their_mean_size": null}}}]}